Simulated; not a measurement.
{"property": "formation energy and charge levels of a defect in a 2D semiconductor or insulator", "host": "monolayer h-BN (honeycomb)", "formula": "BN", "defect": "an adatom of O", "symbol": "O_ad", "series": ["Adatoms on monolayer h-BN, with what is put in changing", "Monolayers with O as an adatom, with the host changing"], "method": "Plane-wave PAW DFT in our DFT code, on a free-standing monolayer that repeats only in its plane, with no symmetry and no vibrations. r²SCAN+rVV10 made 83 rough relaxations in a cell of 50 sites at one k-point, from different sites, remade bonds, random moves and net spins, and from the lowest neutral shapes among 120 relaxations in the learned potential PET-MAD and in another. r²SCAN+rVV10 relaxed the lowest few at each charge in the main cell of 162 sites at Γ, and HSE06, which has no dispersion here, relaxed the lowest few of those, and each charge's shape at the next. r²SCAN+rVV10 also tried HSE06's lowest. rev-vdW-DF2 relaxed only r²SCAN+rVV10's lowest, or failing that HSE06's. Each of these three functionals has its own lattice, which is held. Forces were brought under 0.025 eV/Å. The charges from −2 to +2 were tried. The screened hybrid is a single point on HSE06's structure. It is r²SCAN with a share of exact exchange that follows the sheet's calculated screening, from 18% at short range to 100% at long range. Spin–orbit coupling is only in the values that name it, which are single points with any moment along the normal. Each listed charge's lowest state in the main cell was tested by our DFT code's search for lower electronic states. A charged cell is corrected to a lone defect by our own form of the dielectric-slab correction (after Komsa and others, Phys. Rev. X 4, 031044), with r²SCAN+rVV10's static polarisabilities and the far atoms' potentials.", "lab_check_and_known_error": "This kind missed its lab check for levels, sites and ionisation energies, and passed it for the type of doping. The levels were measured by tunnelling in Mo and W dichalcogenides on substrates, while these sheets are free, and are themselves uncertain by 0.1 to 0.35 eV. With spin–orbit shifts added, HSE06's one-electron levels missed 21 measured depths by 0.30 eV on average (14% of the gap, against a mark of 10%), mostly by being shallower, and ordered 87% of clearly different pairs rightly. Its charge transition levels missed 12 by 0.29 eV (15%), the screened hybrid's by 0.27 (14%), and both ordered only 55% rightly. HSE06 had the measured type of doping in 24 of 26 cases, and the site, shape or spin in 10 of 14, some of them measured on thicker crystals, and two hosts' ionisation energies missed by 3% on average. Before doubtful measurements were set aside those were 25 of 29, 10 of 15 and, for three hosts, 6%. No formation energy was checked against a measurement. In r²SCAN+rVV10, and mostly in Mo and W dichalcogenides, a cell about twice as large moved formation energies and levels by 0.02 eV on average (under 1% of the mean energy or gap), though a shallow carrier's can move by 0.2. In that functional VASP repeated 49 formation energies to 0.02 eV on average (0.7% of their mean size), and 99 levels to under 0.01 eV (0.3% of the gap). In 59 cases from across this kind, a search with three times the starts found an HSE06 state that was over 0.1 eV lower (4% of a typical gap) at 10 of 195 charges, by up to 0.85 eV, though at none in a Mo or W dichalcogenide.", "definitions": "A defect counts as named while its guests stay near their sites and no other atom leaves its own by most of a bond. Other defects of the same atoms, such as swaps, weren't searched in full. Charge transition levels are thermodynamic, between the lowest shapes and spins found at each charge, and include the weakly screened energy of charging a sheet in vacuum. Of the band gaps, only the screened hybrid's and G₀W₀'s have that energy too, so a level just beyond another method's edge (a negative depth) can be inside a free sheet's gap. The screened hybrid's depths can be a few tenths of an eV too large, as its gap is mostly wider than G₀W₀'s and lacks spin–orbit coupling. A substrate or a dielectric would narrow the gap, and make donors and acceptors shallower. A carrier spreads over the cell if its mean weight on the outer half of the atoms is over 60% of that on all. A charge that is only such a carrier isn't counted, and a method that doesn't hold a charge has no value for its levels. A defect that is positive at mid-gap acts as a donor, and one that is negative as an acceptor, while a neutral one may still be a deep trap. There two charges are given where a level lies within 0.1 eV, and a neutral defect's spread carrier counts as given up. The screening length is 2π times the in-plane polarisability. One-electron levels are Kohn–Sham eigenvalues above that method's valence band, aligned by the far atoms with no charge correction. They're among the ten bands on either side of the last filled one, less those that spread over the cell. Without spin or spin–orbit coupling each holds two electrons. HSE06's solid reservoirs have r²SCAN+rVV10's cells, which are scaled to its own minimum unless they hold layers, chains or molecules. In a limit that is rich in one of the host's elements, the monolayer sets the other's, and no further compound is considered. A method in which the monolayer is unstable against its elements has no such limits. Heights count from the bent sheet, and nearest atoms are in Å from the defect's middle, with z along the normal. Moments are Hirshfeld's. A small v is a vacancy.", "notes": ["The bottom of this sheet's conduction band is a weakly bound state near the vacuum level, so depths from it are less sure.", "O_ad(+1) bends or strains the whole cell, so its energy depends on the cell's size.", "At the charge +2, HSE06 didn't hold a further hole at the defect.", "In the screened hybrid the charge -2 is stable over less than 0.15 eV, which is within the method's error."], "host_values": {"lattice_constants_Å": {"HSE06": [2.495], "r²SCAN+rVV10": [2.499], "rev-vdW-DF2": [2.509]}, "bonds_in_HSE06_Å": {"B–N": [1.44]}, "band_gap_eV": {"HSE06": 5.67, "screened hybrid": 7.72, "r²SCAN+rVV10": 5.21, "rev-vdW-DF2": 4.36, "r²SCAN+rVV10 with spin–orbit coupling": 5.21, "G₀W₀ from r²SCAN, on HSE06's structure": 7.34}, "valence_band_from_the_vacuum_eV": {"HSE06": -6.57, "screened hybrid": -7.85, "r²SCAN+rVV10": -6.04, "rev-vdW-DF2": -5.97, "r²SCAN+rVV10 with spin–orbit coupling": -6.04}, "static_screening_length_in_r²SCAN+rVV10_Å": 8.6, "formation_energy_eV_per_formula_unit": {"HSE06": -2.67, "r²SCAN+rVV10": -2.69, "rev-vdW-DF2": -2.55}}, "formation_energy_when_neutral_eV": {"from O₂ gas": {"HSE06": 1.34, "r²SCAN+rVV10": 1.25, "rev-vdW-DF2": 1.13}}, "energy_released_as_the_free_neutral_atom_joins_the_sheet_eV": {"HSE06": 1.38, "r²SCAN+rVV10": 1.58, "rev-vdW-DF2": 1.96}, "charge_with_the_Fermi_level_at_mid_gap": {"HSE06": "0", "screened hybrid": "0", "r²SCAN+rVV10": "0 or -1", "rev-vdW-DF2": "0"}, "charges_stable_within_the_gap": {"HSE06": [0, -1], "screened hybrid": [0, -1, -2]}, "charge_transition_levels": [{"transition": "(+1/0)", "caution": "Some of these results are doubtful; see the notes after them.", "from_the_vacuum_eV": {"HSE06": -7.99, "screened hybrid": -8.2, "r²SCAN+rVV10": -7.85, "rev-vdW-DF2": -7.8, "r²SCAN+rVV10 with spin–orbit coupling": -7.85}, "above_the_valence_band_eV": {"HSE06": -1.43, "screened hybrid": -0.36, "r²SCAN+rVV10": -1.81, "rev-vdW-DF2": -1.83, "r²SCAN+rVV10 with spin–orbit coupling": -1.81}, "below_the_conduction_band_eV": {"HSE06": 7.09, "screened hybrid": 8.08, "r²SCAN+rVV10": 7.01, "rev-vdW-DF2": 6.19, "r²SCAN+rVV10 with spin–orbit coupling": 7.01}, "notes_on_the_results": {"caution": ["At the charge +1 the carrier is lower when spread over the cell in HSE06 and r²SCAN+rVV10, where a higher state that holds it is counted."]}}, {"transition": "(0/-1)", "from_the_vacuum_eV": {"HSE06": -3.35, "screened hybrid": -3.55, "r²SCAN+rVV10": -3.47, "rev-vdW-DF2": -3.48, "r²SCAN+rVV10 with spin–orbit coupling": -3.47}, "above_the_valence_band_eV": {"HSE06": 3.22, "screened hybrid": 4.3, "r²SCAN+rVV10": 2.58, "rev-vdW-DF2": 2.49, "r²SCAN+rVV10 with spin–orbit coupling": 2.58}, "below_the_conduction_band_eV": {"HSE06": 2.45, "screened hybrid": 3.42, "r²SCAN+rVV10": 2.63, "rev-vdW-DF2": 1.87, "r²SCAN+rVV10 with spin–orbit coupling": 2.63}}, {"transition": "(-1/-2)", "from_the_vacuum_eV": {"HSE06": -0.23, "screened hybrid": -0.15, "r²SCAN+rVV10": -0.28, "rev-vdW-DF2": -0.74, "r²SCAN+rVV10 with spin–orbit coupling": -0.28}, "above_the_valence_band_eV": {"HSE06": 6.33, "screened hybrid": 7.7, "r²SCAN+rVV10": 5.76, "rev-vdW-DF2": 5.23, "r²SCAN+rVV10 with spin–orbit coupling": 5.76}, "below_the_conduction_band_eV": {"HSE06": -0.67, "screened hybrid": 0.02, "r²SCAN+rVV10": -0.55, "rev-vdW-DF2": -0.87, "r²SCAN+rVV10 with spin–orbit coupling": -0.55}}], "agreement_of_the_methods": "HSE06, r²SCAN+rVV10 and rev-vdW-DF2 agree on the sign of the formation energy from the elements, and span 0.21 eV, or 16% of the largest. HSE06, screened hybrid, r²SCAN+rVV10 and rev-vdW-DF2 agree on its charge at mid-gap, though a level lies close to there. From the vacuum, the 4 functionals' (+1/0) levels span 0.40 eV, or 7% of HSE06's gap. From the vacuum, the 4 functionals' (0/-1) levels span 0.20 eV, or 4% of HSE06's gap. From the vacuum, the 4 functionals' (-1/-2) levels span 0.59 eV, or 10% of HSE06's gap.", "states": [{"charge": 1, "method": "HSE06", "net_spin_μB": 1, "structure": "One N lies 0.08 Å along the normal and 1.19 Å sideways from a site of N, with 1 N at 1.34 Å and 2 B at 1.44 and 1.61 Å. From it, that site's other neighbours are 1 B at 2.99 Å. One O lies 1.18 Å along the normal and 0.53 Å sideways from a site of N, with 2 B at 1.36 and 1.38 Å. Around a taken site of N, B–B has closed from 2.50 to 2.18 Å. Of the host's atoms, these have drawn apart: B–N from 1.44 to 2.42 Å. The sheet bends by 1.4 Å across the cell.", "largest_moments_μB": ["N 0.35", "N 0.32"], "Bader_charges_e": ["N -1.17", "O -1.61"], "one_electron_levels_in_the_gap_eV": {"HSE06": ["4.78: up, empty, 71% on B, 25% on N", "5.22: up, empty, 74% on B, 25% on N", "5.59: up, empty, 51% on B, 46% on N", "5.63: up, empty, 74% on B, 22% on N", "1.01: down, empty, 74% on N, 23% on B", "4.85: down, empty, 70% on B, 25% on N", "5.34: down, empty, 74% on B, 25% on N", "5.62: down, empty, 50% on B, 47% on N"], "r²SCAN+rVV10 with spin–orbit coupling": ["0.20: empty", "4.19: empty", "4.23: empty", "4.64: empty", "4.69: empty", "4.96 (×2): empty", "5.07: empty", "5.11: empty", "5.17 (×2): empty"]}, "charge_correction_eV": 0.86, "nearest_atoms": ["N -0.22 0.90 0.37", "O 0.02 -0.70 1.94", "N -0.79 2.03 -0.07", "B -0.93 -0.01 1.24", "B 0.14 -1.92 1.30", "B 1.35 0.81 0.06", "B 0.34 2.84 -0.53", "N 1.53 2.08 -0.53", "N 2.49 -0.10 0.26", "N -1.11 -2.55 1.02", "N 1.40 -2.40 0.83", "N -2.30 -0.34 1.08", "B -2.19 2.64 0.09", "B -2.35 -1.80 1.00", "B 2.57 -1.58 0.52"]}, {"charge": 0, "method": "HSE06", "net_spin_μB": 0, "structure": "One O lies 1.44 Å from the sheet's middle plane, bridging two atoms, with 1 B at 1.44 Å and 1 N at 1.47 Å. The sheet bends by 0.5 Å across the cell.", "Bader_charges_e": ["O -0.86"], "one_electron_levels_in_the_gap_eV": {"HSE06": ["5.15: empty, 52% on B, 27% on N, 21% on O"], "r²SCAN+rVV10 with spin–orbit coupling": ["0.06 (×2): filled", "4.05 (×2): empty"]}, "nearest_atoms": ["O 0.00 0.00 1.91", "B -0.77 0.45 0.77", "N 0.61 -0.35 0.61", "B 0.55 -1.81 0.41", "B 1.85 0.43 0.41", "N -0.72 1.88 0.43", "N -1.99 -0.31 0.43", "N 1.79 1.85 0.38", "N -0.71 -2.48 0.38"], "next_states_found": [{"higher_by_eV": {"HSE06": 1.33}, "net_spin_μB": 2, "structure": "One O lies 1.78 Å from the sheet's middle plane, in line with a site of B along the normal, with 1 B at 1.51 Å. The sheet bends by 0.4 Å across the cell."}, {"higher_by_eV": {"HSE06": 1.46}, "net_spin_μB": 0, "structure": "One N lies 0.05 Å along the normal and 1.10 Å sideways from a site of N, with 2 B at 1.40 and 1.50 Å and 1 N at 1.43 Å. From it, that site's other neighbours are 1 B at 2.90 Å. One O lies 1.23 Å along the normal and 0.58 Å sideways from a site of N, with 2 B at 1.37 and 1.39 Å. Around a taken site of N, B–B has closed from 2.50 to 2.15 Å. Of the host's atoms, these have drawn apart: B–N from 1.44 to 2.44 Å. The sheet bends by 1.4 Å across the cell."}]}, {"charge": -1, "method": "HSE06", "net_spin_μB": 1, "structure": "One O lies 1.88 Å from the sheet's middle plane, in line with a site of B along the normal, with 1 B at 1.45 Å. The sheet bends by 0.5 Å across the cell.", "largest_moments_μB": ["O 0.84", "N 0.08"], "Bader_charges_e": ["O -0.91"], "one_electron_levels_in_the_gap_eV": {"HSE06": ["0.25: up, filled, 53% on N, 36% on O, 11% on B", "0.68: up, filled, 77% on N, 17% on B, 7% on O", "0.76: up, filled, 76% on N, 13% on B, 11% on O", "0.84: up, filled, 55% on N, 30% on O, 15% on B", "0.44: down, filled, 70% on N, 16% on O, 14% on B", "0.51: down, filled, 82% on N, 16% on B", "0.89: down, filled, 72% on N, 15% on O, 13% on B", "1.20: down, filled, 61% on O, 28% on N, 10% on B", "4.65: down, empty, 79% on O, 11% on N, 10% on B"], "r²SCAN+rVV10 with spin–orbit coupling": ["0.46: filled", "0.50: filled", "0.54: filled", "0.74: filled", "0.82: filled", "0.95: filled", "1.07: filled", "1.50: filled", "3.50: empty"]}, "charge_correction_eV": 0.95, "nearest_atoms": ["O 0.00 0.00 2.30", "B -0.22 0.12 0.87", "N 1.04 -0.60 0.36", "N -0.24 1.59 0.42", "N -1.50 -0.60 0.43"], "next_states_found": [{"higher_by_eV": {"HSE06": 0.59}, "net_spin_μB": 1, "structure": "One O lies 1.35 Å from the sheet's middle plane, bridging two atoms, with 2 B at 1.57 Å. The sheet bends by 0.3 Å across the cell."}]}, {"charge": -2, "method": "HSE06", "net_spin_μB": 0, "structure": "One O lies 1.43 Å from the sheet's middle plane, bridging two atoms, with 2 B at 1.50 Å. The sheet bends by 0.5 Å across the cell.", "Bader_charges_e": ["O -1.60"], "one_electron_levels_in_the_gap_eV": {"HSE06": ["0.15: filled, 76% on N, 18% on B, 6% on O", "0.26: filled, 77% on N, 21% on B", "0.38: filled, 83% on N, 16% on B", "0.69: filled, 74% on N, 23% on B", "0.73: filled, 66% on N, 24% on B, 10% on O", "1.02: filled, 73% on N, 20% on B, 7% on O", "1.29: filled, 80% on N, 20% on B", "2.06: filled, 76% on N, 18% on B, 6% on O", "2.10: filled, 50% on O, 36% on N, 14% on B", "3.20: filled, 45% on O, 42% on N, 12% on B"], "r²SCAN+rVV10 with spin–orbit coupling": ["0.20 (×2): filled", "0.31 (×2): filled", "0.41 (×2): filled", "0.73 (×2): filled", "0.84 (×2): filled", "1.11 (×2): filled", "1.31 (×2): filled", "2.07 (×2): filled", "2.25 (×2): filled", "3.34 (×2): filled"]}, "charge_correction_eV": 3.71, "nearest_atoms": ["O 0.00 0.00 1.28", "B -0.47 -0.88 0.17", "B 0.53 0.85 0.17", "N -0.58 0.34 -0.78", "N 1.95 0.30 -0.17", "N 0.72 -1.84 -0.17", "B 1.95 -1.12 -0.23", "N -1.78 -1.77 0.23", "N 0.64 2.42 0.23", "B -1.76 1.02 -0.52"], "next_states_found": [{"higher_by_eV": {"HSE06": 0.23}, "net_spin_μB": 0, "structure": "One O lies 1.97 Å from the sheet's middle plane, in line with a site of B along the normal, with 1 B at 1.33 Å. The sheet bends by 0.7 Å across the cell."}]}], "lowest_neutral_shapes_of_the_search": [{"method": "r²SCAN+rVV10, roughly, in the small cell", "above_the_lowest_eV": 0.0, "net_spin_μB": 0, "structure": "One O lies 1.44 Å from the sheet's middle plane, bridging two atoms, with 1 B at 1.46 Å and 1 N at 1.50 Å. The sheet bends by 0.3 Å across the cell."}, {"method": "r²SCAN+rVV10, roughly, in the small cell", "above_the_lowest_eV": 1.67, "net_spin_μB": 0, "structure": "One N lies 1.07 Å sideways from a site of N, with 2 B at 1.40 and 1.51 Å and 1 N at 1.45 Å. From it, that site's other neighbours are 1 B at 2.87 Å. One O lies 1.24 Å along the normal and 0.67 Å sideways from a site of N, with 2 B at 1.37 and 1.40 Å. Around a taken site of N, B–B has closed from 2.50 to 2.16 Å. Of the host's atoms, these have drawn apart: B–N from 1.44 to 2.44 Å. The sheet bends by 0.9 Å across the cell."}], "run_times": ["r²SCAN+rVV10 single point in our DFT code (50 atoms): 9 s on 4 vCPUs (AMD EPYC).", "r²SCAN+rVV10 rough relaxations of the search, up to eight in turn, in our DFT code, 16 runs (51 atoms): 29 to 848 s each on 4 vCPUs (AMD EPYC, Intel Xeon).", "relaxations with a learned potential, and not DFT (51 atoms): 19 s on one shared H100.", "relaxations with the learned potential PET-MAD, and not DFT (51 atoms): 450 s on 16 vCPUs (AMD EPYC).", "r²SCAN+rVV10 single point in our DFT code, 6 runs (162 to 163 atoms): 28 to 144 s each on 16 vCPUs (AMD EPYC, Intel Xeon).", "r²SCAN+rVV10 relaxation in our DFT code, 9 runs (163 atoms): 49 to 637 s each on 16 vCPUs (AMD EPYC, Intel Xeon).", "HSE06 single point in our DFT code (162 atoms): 16 s on one H200.", "HSE06 relaxation in our DFT code, 3 runs (163 atoms): 524 to 865 s each on 16 vCPUs (Intel Xeon).", "HSE06 relaxation in our DFT code, 7 runs (163 atoms): 16 to 61 s each on one H200.", "HSE06 relaxation in our DFT code, 2 runs (163 atoms): 23 to 30 s each on one H100.", "HSE06 search for a lower electronic state in our DFT code, 2 runs (163 atoms): 965 to 4,053 s each on 16 vCPUs (Intel Xeon).", "r²SCAN+rVV10 search for a lower electronic state in our DFT code, 4 runs (163 atoms): 87 to 139 s each on 16 vCPUs (AMD EPYC).", "screened hybrid single point in our DFT code (162 atoms): 33 s on one H200.", "screened hybrid single point with a search for a lower electronic state in our DFT code (163 atoms): 6,260 s on 16 vCPUs (Intel Xeon).", "rev-vdW-DF2 single point in our DFT code (162 atoms): 27 s on 16 vCPUs (AMD EPYC).", "rev-vdW-DF2 relaxation with a search for a lower electronic state in our DFT code, 4 runs (163 atoms): 67 to 244 s each on 16 vCPUs (AMD EPYC).", "r²SCAN+rVV10 spin–orbit single point in our DFT code (162 atoms): 14 s on one H200.", "r²SCAN+rVV10 spin–orbit single point with a search for a lower electronic state in our DFT code (163 atoms): 404 s on 32 vCPUs (Intel Xeon).", "HSE06 search for a lower electronic state in our DFT code, 3 runs (163 atoms): 32 to 38 s each on one H200.", "screened hybrid single point with a search for a lower electronic state in our DFT code, 3 runs (163 atoms): 40 to 123 s each on one H200.", "r²SCAN+rVV10 spin–orbit single point with a search for a lower electronic state in our DFT code, 2 runs (163 atoms): 15 to 29 s each on one H100.", "r²SCAN+rVV10 spin–orbit single point with a search for a lower electronic state in our DFT code (163 atoms): 16 s on one H200."]}